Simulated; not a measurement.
{"formula": "Sc2Cu2Ge3", "space_group": "Cmcm", "property": "Bader charges", "method": {"name": "r²SCAN, with Bader's analysis of the density", "program": "our DFT code", "known_error": "In our tests on over 100 crystals, our DFT code's and VASP's mean charges of an element differed by 0.01 e in the median, and by about 0.3 e at most, in perchlorates, where our DFT code's match a calculation with all the electrons."}, "notes": ["Sites are numbered by element in the order of the structure's list, and are given only where an element's atoms differ by 0.05 e or more.", "A Bader charge is not an oxidation state: in a salt it's usually smaller, and in an alloy it also counts how the atoms share the space.", "Our own script averages the atoms' charges, and gives any maximum of the density on a bond between two like atoms of a non-metal or metalloid to those atoms.", "Electrons between the atoms, as in an electride, count as an atom's unless the density has a maximum there."], "structure": {"cell": {"a": 4.035, "b": 17.361, "c": 6.557}, "sites": [["Sc", "4c", 0, 0.0504, 0.25], ["Sc", "4c", 0, 0.8451, 0.25], ["Cu", "8f", 0, 0.304, 0.556], ["Ge", "4c", 0, 0.2216, 0.25], ["Ge", "8f", 0, 0.4337, 0.059]], "relaxed_in": "r²SCAN", "starting_structure": "a calculated one from the Alexandria database"}, "values": {"mean_charges_e": {"Sc": 1.54, "Cu": -0.22, "Ge": -0.88}, "charges_of_unlike_sites_e": {"Ge1": -0.63, "Ge2": -1.0}, "mean_basin_volumes_Å3": {"Sc": 11.7, "Cu": 13.7, "Ge": 21.3}}, "ground_state": {"method": "r²SCAN", "program": "our DFT code", "energy_above_hull_meV_per_atom": 44, "magnetic_order": "none"}, "run_times": {"this_property": ["Our DFT code, r²SCAN single point with Bader charges (14 atoms, 384 k-points): 19 s on 16 vCPUs (Intel Xeon)."]}}